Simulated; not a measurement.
{"formula": "TiPd2Ag", "space_group": "P4/mmm", "property": "optical response and colour of a metal", "method": {"name": "r²SCAN", "program": "dft", "known_error": "In our tests on 21 metals, its reflectance near 633 nm missed the measured one by 4 percentage points in the median, but by 19 to 28 in copper, TiN and AuAl₂, and in an earlier test by 38 in VN."}, "notes": ["The spectrum is that of independent particles, without local fields or spin–orbit coupling. The free electrons' damping isn't calculated, but taken as 0.1 eV. The transitions between bands are smeared by 0.1 eV, and their lifetimes, which would smooth peaks and dips, are left out.", "A reflectance is a flat surface's at normal incidence, and the colour is that of its mirror reflection in daylight. They and ε are means over polarisations. The film is free-standing and has that mean ε, and the sunlight is AM1.5G. The sphere is far smaller than the wavelength, and a value for a range is a mean over photon energy. The dip is the lowest clear local minimum from 390 to 750 nm, and its place is only rough.", "r²SCAN puts the filled d bands of Ag too high, so any transitions from them begin too low, in a true metal by some tenths of an eV.", "The lowest plasmon is taken as the first energy at which ε₁ rises through zero with an ε₂ under 2, or under 5 if that zero is sharp. The strongest peak of energy loss can lie far higher. Over 8 eV ε₁ often grazes zero, so the plasmon can be many eV wide, and another zero could have counted. Its energy hasn't been tested against measurement."], "structure": {"cell": {"a": 3.291, "c": 5.793}, "sites": [["Ti", "1a", 0, 0, 0], ["Pd", "2h", 0.5, 0.5, 0.2373], ["Ag", "1b", 0, 0, 0.5]], "relaxed_in": "r²SCAN", "starting_structure": "a calculated one from the Alexandria database"}, "values": {"unscreened_plasma_energy_of_free_electrons_eV": 4.01, "least_unscreened_plasma_energy_over_polarisations_eV": 3.96, "polarisation_of_plasmon_and_onset": "none, as they are those of the mean ε", "lowest_plasmon_eV": 9.13, "interband_onset_eV": null, "reflectance_percent": {"450 nm": 50, "550 nm": 53, "633 nm": 57, "650 nm": 56}, "permittivity_at_633_nm": {"ε1": 9.0, "ε2": 28}, "dip_in_reflectance": {"wavelength_nm": 480, "reflectance_percent": 48}, "interband_ε2": {"0.5 eV": 32, "0.75 eV": 24, "1 eV": 20, "1.25 eV": 23, "1.5 eV": 24, "2 eV": 28, "3 eV": 29, "5 eV": 6.1}, "colour_CIELAB": {"L*": 78, "a*": 3, "b*": 3, "C*": 5}, "sunlight_absorbed_by_an_opaque_piece_percent": 45, "daylight_through_a_10_nm_film_percent": 19, "width_of_hyperbolic_range_eV": 0.0, "absorption_of_a_small_sphere_in_water_um2_per_um3": {"400 to 700 nm": 9.9, "700 to 1350 nm": 4.1}, "mean_interband_ε2_from_800_to_2500_nm": 24}, "ground_state": {"method": "r²SCAN", "program": "dft", "energy_above_hull_meV_per_atom": 61, "magnetic_order": "none"}, "notes_on_the_results": {"notes": ["The free electrons' plasma energy is 4.01 eV (4.0 across c and 4.1 along c). The mean ε₁ first rises through zero at 0.83 eV, but with an ε₂ of 25 that is too damped to count as a plasmon. The lowest zero that is sharp, or has little loss, is the plasmon at 9.13 eV.", "Up to 8 eV, the mean ε₂ of the transitions between bands has local peaks of 32 at 0.5 eV, 28 at 2.0 eV and 28 at 3.0 eV. It is already over 1 at 0.3 eV, the lowest energy that is looked at, so no onset is given. A clear window, in which it stays under 1 just above the plasmon, is looked for only where the plasmon lies under 5 eV.", "At 633 nm, by axis, ε is 15 + 31i across c and −3.5 + 22i along c. Depending on the polarisation, it reflects 56% across c and 58% along c, a contrast of 2 points.", "Between 0.5 and 5 eV, a small sphere of it in water absorbs with its most prominent peak at 2.52 eV, where its cross-section for each volume is 12 μm² per μm³ and ε is 2.2 + 14i for the polarisation that absorbs most. By 5 eV that cross-section has risen further, to 89. The sphere's plasmon needs ε₁ near −3.5 and a small ε₂.", "From 1.44 eV to 2.36 eV, ε₁ is negative for one polarisation and positive for another, and that is the widest of several such stretches. But to count as hyperbolic it has to be larger in size than ε₂ in both, and no such range is 0.05 eV wide. Within that stretch it comes nearest at 2.12 eV, where ε is 5.7 + 29i across c and −3.5 + 19i along c."]}, "run_times": {"this_property": ["r²SCAN single point with independent-particle optics (4 atoms, 968 k-points, 484-point k-mesh for the optics, 70 bands, k·p interpolation between the k-points): 26 s on 4 vCPUs (AMD EPYC)."]}}